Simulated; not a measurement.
{"formula": "SrClF", "space_group": "P4/nmm", "property": "relaxed structure and ground state", "method": {"name": "vdW-DF-cx", "program": "VASP 6.6.1", "in_general": "The crystal is relaxed with density functional theory in VASP, a plane-wave PAW code, using vdW-DF-cx, a nonlocal van der Waals functional, with spin. DFT starts from a learned potential's guess (PET-MAD or PET-OMat) where that lies near the starting structure, and from the starting structure too where the guess goes far. A few collinear magnetic orders are tried wherever a moment survives, and the relaxation keeps the starting symmetry unless such an order lowers it. All this is at 0 K, for perfectly ordered crystals, without zero-point energy, spin–orbit coupling or a Hubbard U. VASP gives the energies, forces and stresses, and our own optimiser moves the atoms and the cell, with the stress corrected for the finite cutoff."}, "values": {"volume_Å3_per_atom": 19.43, "density_g_per_cm3": 4.05, "formation_energy_eV_per_atom": -3.435, "band_gap_eV": 5.87, "least_direct_gap_eV": 5.87, "magnetic_order": "none"}, "structure": {"origin_choice": 2, "cell": {"a": 4.099, "c": 6.938}, "sites": [["Sr", "2c", 0.25, 0.25, 0.2022], ["Cl", "2c", 0.25, 0.25, 0.6437], ["F", "2a", 0.75, 0.25, 0]], "relaxed_in": "vdW-DF-cx", "starting_structure": "a measured one from the Crystallography Open Database", "before_relaxation": {"space_group": "P4/nmm", "origin_choice": 2, "cell": {"a": 4.126, "c": 6.958}, "sites": [["Sr", "2c", 0.25, 0.25, 0.2015], ["Cl", "2c", 0.25, 0.25, 0.6429], ["F", "2a", 0.75, 0.25, 0]]}}, "measured": ["Measured at an unlisted temperature: a = 4.126 Å and c = 6.958 Å (Sauvage, Acta Crystallographica B, 1974; COD 9013892). The relaxed volume is 1.6% smaller. In the measured cell, the relaxed fractional coordinates put every atom within 0.01 Å of its measured place."], "notes_on_the_results": {"notes": ["Relaxed SrClF: space group P4/nmm, 6 atoms in the primitive cell, 19.43 Å³ per atom, 4.05 g/cm³", "Neighbours: Sr has 4 F at 2.48 Å and 5 Cl (1 at 3.06 and 4 at 3.09 Å). Cl has 5 Sr (1 at 3.06 and 4 at 3.09 Å). F has 4 Sr at 2.48 Å.", "Formation energy: −3.435 eV per atom, from fcc Sr (space group Fm-3m), Cl₂ molecules and F₂ molecules.", "Magnetism: no moments survive from a start with parallel spins.", "Band gap (vdW-DF-cx): 5.87 eV, direct, at Γ."]}, "run_times": {"this_calculation": ["VASP, vdW-DF-cx single point, 2 runs (6 atoms): 25 s (75 k-points, spin-polarised, light settings) and 29 s (150 k-points) on 16 vCPUs (AMD EPYC).", "The learned potential PET-OMat, finite-difference Hessian to precondition DFT's relaxation (6 atoms): 6 s on 4 vCPUs (AMD EPYC).", "VASP, vdW-DF-cx relaxation (6 atoms, 75 k-points, 3 steps): 43 s on 16 vCPUs (AMD EPYC).", "VASP, vdW-DF-cx single point with band energies (6 atoms, 72 k-points, bands at 66 k-points): 37 s on 16 vCPUs (AMD EPYC).", "Together these used 36 vCPU-minutes."]}}